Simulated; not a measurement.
{"formula": "W2Rh", "space_group": "I4/mmm", "property": "relaxed structure and formation energy", "method": {"name": "r²SCAN", "program": "dft", "known_error": "On alloys and other crystals with few anions or none in our tests, it missed measured formation enthalpies by 0.05 eV per atom and volumes by 1.5% on average. Its competing phases and elements may have used any of our builds. Put on one zero, their energies agreed within 0.13 meV per atom in nine of ten, but about one magnetic run in fifty ended in another state."}, "notes": ["A learned potential took the relaxation's first steps, and DFT finished it. No distortion of lower symmetry was looked for, except any that an order of spins or orbitals brings, so the crystal may be unstable against one.", "The values with spin–orbit coupling rest on a further run, with no atom moved. All the others leave it out.", "The hull is built from a list of measured and predicted phases of these elements, in the same method. Most of those were relaxed by a learned potential and then loosely by DFT, which in a few left the potential's cell as it was.", "In our tests the cohesive energies of 22 transition metals missed by 0.4 eV per atom on average, and a compound carries its elements' errors in proportion.", "The states at the Fermi level are averaged over about 0.1 eV.", "The formation energy is relative to bcc W and fcc Rh.", "Our list of phases has no other structure of this formula, so none was compared."], "values": {"formation_energy_eV_per_atom": -0.023, "energy_above_hull_meV_per_atom": 110, "cohesive_energy_eV_per_atom": 7.15, "band_gap_eV": 0.0, "states_at_fermi_level_per_eV_per_atom": 0.35, "unenhanced_sommerfeld_coefficient_mJ_per_K2_per_mol_of_atoms": 0.83, "density_g_per_cm3": 17.23, "volume_Å3_per_atom": 15.12, "magnetic_order": "none", "formation_energy_with_spin_orbit_eV_per_atom": -0.015, "band_gap_with_spin_orbit_eV": 0.0, "states_at_fermi_level_with_spin_orbit_per_eV_per_atom": 0.36, "dimensions_of_bonding": 3, "is_polar": false, "nearest_neighbours_Å": {"Rh–Rh": 2.72, "W–W": 2.72}, "neighbours": {"W": "8 W (4 at 2.72 and 4 at 2.94 Å) and 4 Rh at 2.74 Å [cuboctahedron]", "Rh": "4 Rh at 2.72 Å and 8 W at 2.74 Å [cuboctahedron]"}, "lowest_mixture_of_other_formulas": [{"formula": "WRh2", "space_group": "Pnma", "share_of_atoms": 0.5, "formation_energy_eV_per_atom": -0.264, "structure_is_from": "Alexandria"}, {"formula": "W", "share_of_atoms": 0.5}], "energy_above_that_mixture_meV_per_atom": 110}, "structure": {"cell": {"a": 2.718, "c": 12.275}, "sites": [["W", "4e", 0, 0, 0.3406], ["Rh", "2a", 0, 0, 0]], "relaxed_in": "r²SCAN", "before_relaxation": {"source": "a calculated one from the Alexandria database", "space_group": "I4/mmm", "cell": {"a": 2.743, "c": 12.329}, "sites": [["W", "4e", 0, 0, 0.3401], ["Rh", "2a", 0, 0, 0]]}}, "notes_on_the_results": {"notes": ["No lower state came from starting with parallel spins."]}, "run_times": {"relaxation_and_ground_state": ["The learned potential PET-MAD, first guess at the structure, which DFT may not use (3 atoms): 16 s on 4 vCPUs (Intel Xeon).", "r²SCAN single point, 4 runs (3 atoms): from 2 s (675 k-points, light settings) to 5 s (675 k-points, spin-polarised, light settings) on 4 vCPUs, summing to 14 s.", "r²SCAN relaxation, 2 runs (3 atoms): 3 s (800 k-points, 6 steps) and 8 s (4,608 k-points, 5 steps) on 4 vCPUs (AMD EPYC 9R45).", "r²SCAN single point with band energies (3 atoms, 1,125 k-points, bands at 387 k-points): 14 s on 4 vCPUs (Intel Xeon Platinum 8259CL).", "r²SCAN single point with density of states (3 atoms, 3,087 k-points): 10 s on 4 vCPUs (AMD EPYC).", "r²SCAN+SOC single point with density of states (3 atoms, 3,087 k-points): 10 s on 16 vCPUs (AMD EPYC).", "Together these used 7.0 vCPU-minutes."]}}